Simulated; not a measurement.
{"material": "amorphous Ta₆₁Sr₃₉ oxide", "nominal_atomic_percent": {"O": 65.69, "Sr": 13.38, "Ta": 20.93}, "how_its_cells_were_made": "The learned potential PET-MAD-S 1.6 cooled 6 melts of about 97 atoms (starting temperature 4300 to 4400 K) at 95 to 97 K/ps, with its pressure corrected to DFT's, to 45% of their starting temperature, and then to 300 K in a few ps. VASP, in r²SCAN+rVV10 without spin, then relaxed each glass's atoms and volume at 0 K. Springs kept the hot anions from pairing. So fast a quench leaves more disorder than a real glass has, and the composition may really crystallise or unmix.", "cell": "Number 3 of 6. One cell's values scatter about the glass's.", "atoms_in_the_cell": {"O": 63, "Sr": 13, "Ta": 20}, "structure": {"method": "A learned potential's quench, last relaxed in r²SCAN+rVV10 by our DFT code.", "cubic_cell_side_angstrom": 11.304, "positions_angstrom": {"O": [[5.56, 0.02, 10.0], [6.86, 11.3, 0.96], [3.38, 5.25, 0.57], [0.95, 1.7, 4.35], [5.12, 7.39, 2.46], [10.95, 0.04, 6.03], [6.99, 1.3, 3.21], [4.16, 10.52, 1.53], [9.93, 6.04, 4.33], [1.71, 7.04, 2.34], [8.75, 8.05, 9.21], [5.24, 4.0, 9.01], [5.85, 5.33, 11.0], [1.3, 2.53, 7.08], [7.48, 8.8, 2.99], [0.4, 0.68, 1.57], [6.3, 0.67, 6.24], [3.39, 4.97, 3.32], [8.48, 10.25, 5.32], [2.83, 9.87, 5.05], [1.66, 5.28, 6.13], [0.1, 10.13, 3.59], [6.83, 6.11, 4.27], [10.45, 7.27, 7.13], [3.63, 3.5, 6.93], [2.87, 8.18, 7.22], [7.75, 3.31, 8.35], [1.07, 9.04, 8.95], [10.34, 2.99, 9.92], [2.59, 3.84, 9.62], [3.27, 5.85, 8.29], [9.21, 10.79, 2.63], [5.31, 2.13, 1.04], [5.76, 9.53, 4.91], [5.95, 3.37, 5.0], [0.34, 0.31, 9.84], [0.62, 7.28, 4.89], [9.55, 10.02, 0.27], [7.14, 8.53, 0.32], [10.34, 8.13, 2.0], [4.11, 1.34, 4.2], [0.09, 4.77, 7.95], [3.32, 9.3, 10.05], [4.31, 7.12, 10.05], [1.74, 3.28, 1.86], [7.8, 3.67, 2.35], [9.83, 2.24, 7.31], [7.79, 10.58, 8.19], [3.04, 0.74, 10.73], [9.55, 1.65, 4.49], [4.62, 7.32, 5.26], [7.52, 8.17, 6.72], [5.23, 9.74, 7.4], [6.78, 6.11, 8.31], [9.13, 1.62, 0.95], [10.88, 3.85, 5.28], [7.36, 3.11, 10.95], [0.1, 5.19, 2.31], [9.13, 5.21, 6.82], [1.57, 6.74, 10.24], [8.88, 5.35, 9.51], [2.6, 11.3, 8.0], [1.09, 9.47, 0.66]], "Sr": [[10.71, 7.86, 10.6], [0.76, 9.23, 6.41], [1.15, 2.33, 10.97], [5.28, 5.3, 6.52], [8.34, 4.17, 4.71], [2.72, 3.23, 4.72], [4.66, 1.41, 8.18], [2.38, 0.02, 3.19], [6.15, 8.84, 9.55], [9.21, 0.7, 9.79], [5.63, 4.98, 2.14], [10.71, 2.78, 2.55], [3.36, 8.27, 1.02]], "Ta": [[2.15, 5.09, 2.0], [2.1, 4.24, 7.73], [4.11, 8.98, 5.98], [11.01, 10.28, 1.6], [11.21, 6.94, 3.13], [7.09, 4.51, 9.69], [9.72, 3.81, 8.41], [5.86, 1.58, 4.62], [1.95, 10.73, 9.58], [4.1, 5.18, 10.05], [9.83, 11.1, 4.41], [7.04, 10.12, 6.62], [6.14, 7.78, 3.9], [8.51, 6.95, 7.81], [7.88, 9.77, 1.38], [2.62, 7.73, 9.11], [11.04, 5.79, 6.0], [4.79, 0.46, 0.31], [11.21, 2.01, 5.92], [7.44, 2.15, 1.36]]}}, "density": {"method": "The volume that VASP's r²SCAN+rVV10 gave after the learned potential's quench.", "known_error": "It was 4% from the measured density (root mean square) in 45 oxide glasses and dense films.", "g_per_cm3": 6.63}, "thermal_conductivity": {"method": "Calculated by the harmonic theory of Allen and Feldman, in r²SCAN+rVV10 without spin, by our plane-wave PAW DFT code. That relaxed the cell's atoms again at its volume, to 0.003 eV/Å, and found its force constants by perturbation theory, at 500 eV and Γ. They were interpolated to 4×4×4 wavevectors, with the long-ranged forces of the Born charges. A mode's diffusivity sums its couplings to the others by the heat flux, and we gave that sum's delta function a Gaussian's standard deviation of 1 meV, which is four spacings of the lower half of the modes. The modes have Bose–Einstein statistics, and the structure is frozen at every temperature. Anharmonicity, the long free paths of sound waves, any electrons' heat and a film's interfaces are left out.", "known_error": "It usually reads low, and it failed its check on films. For about 55 bulk oxide glasses at room temperature, it gave a median 0.8 of the measured value, and 0.65 to 1.1 for eight in ten. About a quarter of those were measured as diffusivities, which we multiplied by our own heat capacities. For 19 oxide and nitride films the median was 0.8 too, but that range was 0.5 to 1.6, and it predicted the changes between one laboratory's films no better than assuming none. In–Zn and In–Ga–Zn oxides read 0.45 to 0.75, and no oxide of Hf or Zr could be checked. Other temperatures are nearly unchecked, and the cold values can be much lower still, as Si₃N₄'s was at 100 K.", "at_300_k_w_per_m_k": 0.57, "along_x_y_and_z_at_300_k_w_per_m_k": [0.579, 0.55, 0.582], "by_temperature_w_per_m_k": {"100 K": 0.337, "150 K": 0.428, "200 K": 0.491, "250 K": 0.537, "300 K": 0.57, "400 K": 0.613, "500 K": 0.638, "600 K": 0.653}}, "dielectric_response": {"method": "Perturbation theory in r²SCAN+rVV10 by our DFT code, on a shifted 2×2×2 mesh, with the ions' part from the harmonic modes at Γ. One soft mode can dominate that part in a cell.", "known_error": "These weren't themselves checked against measurements. In 356 oxide cells both constants were a median 2% above those of a method in VASP, whose static constant erred by about 25% against measured oxides. That one was 1.6 to 1.8 times too high for five of nine films with much La or Zr, and only 0.4 to 0.6 of the four highest measured constants, those of Nb₂O₅, SrTa₂O₆, LaLuO₃ and a bismuth borate.", "electronic_dielectric_constant": 3.63, "static_dielectric_constant": 14.4, "mean_born_charges_e": {"O": -2.19, "Sr": 2.65, "Ta": 5.18}}, "run_times": ["r²SCAN+rVV10 relaxation, perturbation theory with a field and Allen–Feldman sums in our DFT code (96 atoms): 544 s on 16 vCPUs (AMD EPYC)."]}